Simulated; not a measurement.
{"formula": "BiMnRhO6", "space_group": "P4_2nm", "property": "electric field gradients and quadrupole couplings", "method": {"name": "r²SCAN+U (U = 1.7 eV on Mn)", "program": "dft", "known_error": "In our tests on 74 crystals, none a known magnet or with a U, 83 quadrupole couplings lay typically 10% from the measured ones, but small ones can be far off, and in four salts with nearly degenerate d orbitals Fe's Mössbauer splittings were mostly 1.6 to 3 times too large."}, "notes": ["The gradients are for atoms at rest. Vzz is the tensor's principal value of largest size. A coupling is the size of eQVzz/h, for the isotope's tabulated quadrupole moment Q (Stone, IAEA, INDC(NDS)-0833, 2021, and for Bi arXiv:2503.19488). A site's number counts its element's sites in the structure's order. The gradients are calculated with harder PAW data than usual, which can change the gradients at elements other than Bi by about a tenth.", "Spin–orbit coupling is left out, which can move the gradients at and beside Bi. In our tests it moved some heavy elements' by next to nothing, and Bi's in Bi₂Se₃ by over half.", "The gradients are those of the magnetic state, whose order, uneven filling of the orbitals or slight distortion can give a site a gradient or an asymmetry that the structure's symmetry forbids. Where it makes a site's atoms differ, the largest is given. An NQR line leaves out the hyperfine field of that order, which would split it.", "The remaining notes are on the crystal's structure and ground state.", "r²SCAN+U can choose the wrong magnetic order, or give one to a crystal that really has none."], "caution": "Some of these results are doubtful; see the notes after them.", "structure": {"cell": {"a": 4.656, "c": 9.428}, "sites": [["Bi", "2a", 0, 0, 0], ["Mn", "2a", 0, 0, 0.3328], ["Rh", "2a", 0, 0, 0.6678], ["O", "4c", 0.179, 0.179, 0.4942], ["O", "4c", 0.2019, 0.2019, 0.825], ["O", "4c", 0.198, 0.198, 0.1776]], "relaxed_in": "r²SCAN+U (U = 1.7 eV on Mn)", "starting_structure": "a calculated one from the Alexandria database"}, "values": {"sites": {"Bi": {"Vzz_1e21_V_per_m2": 14.9, "asymmetry": 0.72, "Vzz_axis": "at right angles to c", "isotope": "209Bi", "quadrupole_coupling_size_MHz": 153, "highest_NQR_line_MHz": 24.3}, "Mn": {"Vzz_1e21_V_per_m2": 2.17, "asymmetry": 0.75, "isotope": "55Mn", "quadrupole_coupling_size_MHz": 17.3, "highest_NQR_line_MHz": 4.78}, "Rh": {"Vzz_1e21_V_per_m2": 4.48, "asymmetry": 0.33}, "O1": {"Vzz_1e21_V_per_m2": -12.2, "asymmetry": 0.25, "isotope": "17O", "quadrupole_coupling_size_MHz": 7.57, "highest_NQR_line_MHz": 2.24}, "O2": {"Vzz_1e21_V_per_m2": -14.7, "asymmetry": 0.16, "isotope": "17O", "quadrupole_coupling_size_MHz": 9.07, "highest_NQR_line_MHz": 2.71}, "O3": {"Vzz_1e21_V_per_m2": -12.6, "asymmetry": 0.22, "isotope": "17O", "quadrupole_coupling_size_MHz": 7.8, "highest_NQR_line_MHz": 2.32}}}, "ground_state": {"method": "r²SCAN+U", "program": "dft", "energy_above_hull_meV_per_atom": 114, "magnetic_order": "ferromagnetic"}, "notes_on_the_results": {"notes": ["By Löwdin's projections, Bi's p orbital along the axis of Vzz holds 0.53 electrons, and the two across it 0.55 each on average. These counts move charge from anions to cations, so they compare only between sites with like neighbours, and to about 0.03 electron. In our tests an imbalance of under 0.2 electron followed the gradient poorly.", "At Mn, Rh, O1, O2 and O3, a coarser mesh of k-points may change the gradient by up to a quarter, or by 0.04 × 10²¹ V/m² where it is small.", "The remaining notes are on the crystal's structure and ground state.", "The electrons with a U may settle in several states, and this is the lowest that a search found in this cell.", "The crystal comes out as a metal with its U, which suits insulators: a U favours moments, and an order of charges or orbitals that would open a gap can be missed."]}, "run_times": {"this_property": ["r²SCAN+U single point with electric field gradients, 2 runs (18 atoms, spin-polarised, 800 eV cutoff): 1.8 min (432 k-points) and 3.0 min (968 k-points) on 16 vCPUs (AMD EPYC).", "r²SCAN+U single point (18 atoms, 486 k-points, spin-polarised): 62 s on 16 vCPUs (AMD EPYC).", "Together these used 93 vCPU-minutes."]}}